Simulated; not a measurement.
{"material": "amorphous Ge₀.₇Si₀.₃O₂ on 4H-SiC", "family": "amorphous insulators on GaN and silicon carbide", "design": {"channel": "4H-SiC", "host": "Ge", "guest": "Si", "share": 0.3, "nitrogen": 0}, "what": "one cell of amorphous Ge₀.₇Si₀.₃O₂", "formula": "Ge26O74Si11", "method": "Quenched from the melt with the learned potential PET-MAD, which also gave the vibrations, and relaxed with its cell in r²SCAN (our DFT code). The gap with vibrations is from one snapshot, so its difference from the gap at rest is noisy. A gap is at Γ. It passes over one filled level for every 20 anions, and up to as many empty ones that are spread over fewer than ten atoms. The optical permittivity is from r²SCAN in VASP.", "check_against_measurements": {"summary": "Barriers for holes were compared with 18 photoemission values from three groups, mostly of simple oxides on GaN. A change of insulator within one group's values was 0.63 eV off, against 1.03 eV for predicting no change, but among the metal oxides alone it was hardly better than predicting no change. Barriers for electrons failed the same check (1.6 eV off, no better than no change), and oxynitrides, the interface's own dipole and the other properties are unchecked.", "properties": {"barrier for holes": {"bar": "missed, with an error in a change of 0.63 eV, where 0.5 was allowed and predicting no change gives 1.03", "least_change_taken_as_resolved": "0.65 eV"}}, "failed": {"barrier for electrons": "an error in a change of 1.63 eV, against a bar of 0.50 and 1.60 for predicting no change"}}, "known_limit": "Against 12 measured cases on GaN and SiC, ten of this method's conduction edges were within about 0.8 eV, as often high as low. MgO's was about 3 eV too low, and that of an oxide of Al and Ti 1.5 eV too high. So a change in the barrier for electrons between insulators was no better than predicting none.", "caveats": ["By our own rule, a cell is partly crystallised if its cations' strongest Bragg peak is over half a perfect crystal's. Glassy ones have 0.15 to 0.4 of it, and some lie between.", "The hybrid's gaps of these glasses can miss those of real films by about 2 eV either way. Silica's is 9.9 eV against a measured 8.9 (Afanas'ev and Stesmans, 2000), and MgO's barriers on GaN are 2.3 eV for holes and 0.1 for electrons, against a measured 1.2 and 2.8 (Supardan and colleagues, 2019)."], "quench_ps": 13.8, "partly_crystallised": false, "density_g_cm3": 3.114, "optical_permittivity_zz": 2.393, "gap_ev": {"r2scan": 3.716, "hse06": 4.936, "dielectric_dependent_pbe0": 7.534, "dielectric_dependent_pbe0_with_vibrations": 7.436}, "cations": {"Ge": {"anions_around": 4.038, "median_bond_angstrom": 1.747}, "Si": {"anions_around": 4.0, "median_bond_angstrom": 1.621}}, "largest_force_left_ev_angstrom": 0.045, "structure_from_learned_potential": {"lattice_angstrom": [[12.202, 0.0, 0.0], [0.0, 12.202, 0.0], [0.0, 0.0, 12.202]], "sites_fractional": [["O", 0.6567, 0.3968, 0.3389], ["O", 0.0032, 0.6777, 0.3111], ["O", 0.7556, 0.4334, 0.8155], ["Ge", 0.7185, 0.2773, 0.2795], ["O", 0.0801, 0.0706, 0.9212], ["Si", 0.1911, 0.0, 0.9477], ["Ge", 0.8283, 0.9125, 0.7115], ["O", 0.5807, 0.5883, 0.2308], ["O", 0.1645, 0.1984, 0.0767], ["O", 0.0078, 0.194, 0.4946], ["O", 0.5384, 0.105, 0.8375], ["O", 0.7229, 0.9941, 0.7605], ["O", 0.2702, 0.2956, 0.2243], ["O", 0.8101, 0.6789, 0.4527], ["O", 0.5341, 0.1296, 0.5949], ["Si", 0.5198, 0.482, 0.971], ["Ge", 0.643, 0.0181, 0.8782], ["Si", 0.1574, 0.915, 0.3828], ["O", 0.9541, 0.4698, 0.6957], ["Si", 0.672, 0.3377, 0.8493], ["O", 0.4502, 0.5628, 0.8912], ["Ge", 0.5406, 0.1917, 0.4637], ["Ge", 0.6609, 0.6186, 0.1178], ["Ge", 0.6394, 0.7859, 0.9477], ["O", 0.4815, 0.6056, 0.6666], ["O", 0.8536, 0.247, 0.3282], ["O", 0.1968, 0.883, 0.8835], ["O", 0.7317, 0.2573, 0.935], ["Ge", 0.95, 0.7341, 0.831], ["O", 0.4434, 0.4644, 0.0791], ["O", 0.9878, 0.8036, 0.4988], ["O", 0.4136, 0.7261, 0.4993], ["Ge", 0.9524, 0.6747, 0.4434], ["O", 0.2453, 0.0113, 0.3348], ["O", 0.8754, 0.1662, 0.1012], ["O", 0.3909, 0.2366, 0.7501], ["Si", 0.1627, 0.6719, 0.7091], ["O", 0.5902, 0.7365, 0.0716], ["Ge", 0.8292, 0.5251, 0.7387], ["O", 0.6227, 0.7023, 0.831], ["O", 0.1027, 0.3626, 0.5872], ["Ge", 0.3051, 0.2202, 0.1084], ["O", 0.332, 0.9572, 0.5442], ["O", 0.8468, 0.6358, 0.8264], ["O", 0.3433, 0.6239, 0.2233], ["Si", 0.5411, 0.4258, 0.4], ["Ge", 0.7383, 0.1777, 0.0555], ["Ge", 0.4497, 0.5297, 0.2066], ["Ge", 0.5264, 0.1905, 0.7234], ["O", 0.1028, 0.9803, 0.4836], ["O", 0.1984, 0.9681, 0.0794], ["O", 0.7081, 0.0489, 0.0004], ["Si", 0.511, 0.6458, 0.543], ["O", 0.9826, 0.3042, 0.9751], ["Ge", 0.9476, 0.1509, 0.3702], ["Ge", 0.3172, 0.209, 0.8685], ["O", 0.1394, 0.3341, 0.3867], ["O", 0.9155, 0.8719, 0.8157], ["O", 0.7783, 0.8124, 0.9736], ["O", 0.7519, 0.575, 0.6294], ["O", 0.7974, 0.3637, 0.1584], ["O", 0.6189, 0.7222, 0.5425], ["O", 0.5547, 0.3756, 0.9013], ["O", 0.2977, 0.0704, 0.9076], ["Ge", 0.1273, 0.2811, 0.2542], ["Ge", 0.9198, 0.3055, 0.1133], ["O", 0.4425, 0.4332, 0.3093], ["O", 0.1582, 0.5533, 0.652], ["O", 0.6388, 0.5273, 0.0107], ["O", 0.3735, 0.2644, 0.9917], ["O", 0.903, 0.993, 0.6199], ["Si", 0.0418, 0.7721, 0.2261], ["O", 0.1461, 0.7252, 0.1588], ["Ge", 0.2882, 0.7344, 0.1538], ["Si", 0.7445, 0.6933, 0.5685], ["O", 0.5363, 0.5406, 0.4677], ["O", 0.802, 0.6373, 0.1275], ["O", 0.9388, 0.8134, 0.1549], ["O", 0.5073, 0.3296, 0.486], ["O", 0.2122, 0.6606, 0.832], ["O", 0.3698, 0.0989, 0.1577], ["O", 0.3415, 0.8557, 0.2145], ["Si", 0.1202, 0.2658, 0.4982], ["O", 0.6364, 0.2804, 0.7334], ["O", 0.0791, 0.8869, 0.2833], ["Ge", 0.307, 0.813, 0.5321], ["O", 0.9865, 0.7148, 0.9685], ["Ge", 0.4892, 0.6619, 0.7968], ["O", 0.0324, 0.3611, 0.1844], ["O", 0.8991, 0.0163, 0.3925], ["O", 0.6546, 0.1794, 0.3831], ["O", 0.2332, 0.7635, 0.6428], ["O", 0.4032, 0.7773, 0.8081], ["Ge", 0.2848, 0.7695, 0.889], ["Ge", 0.0897, 0.2141, 0.9519], ["Si", 0.0527, 0.4845, 0.607], ["Ge", 0.962, 0.9452, 0.5008], ["O", 0.2227, 0.8057, 0.4163], ["Ge", 0.8722, 0.7399, 0.0541], ["O", 0.1842, 0.2647, 0.8544], ["O", 0.2257, 0.1803, 0.5198], ["O", 0.3313, 0.7369, 0.019], ["O", 0.6534, 0.2047, 0.1682], ["O", 0.0609, 0.1522, 0.2777], ["O", 0.7918, 0.7937, 0.6408], ["Ge", 0.2914, 0.9854, 0.1865], ["O", 0.426, 0.1241, 0.4027], ["O", 0.037, 0.7126, 0.7207], ["Ge", 0.3091, 0.0774, 0.4655], ["O", 0.5683, 0.9028, 0.9151], ["O", 0.0054, 0.5556, 0.5027]]}, "structure_after_r2scan": {"lattice_angstrom": [[12.178, 0.481, 0.315], [0.481, 12.198, 0.15], [0.315, 0.15, 12.167]], "sites_fractional": [["O", 0.6408, 0.3835, 0.3411], ["O", 0.0361, 0.6787, 0.3143], ["O", 0.7562, 0.4244, 0.7983], ["Ge", 0.7121, 0.2692, 0.2763], ["O", 0.0773, 0.0864, 0.9143], ["Si", 0.1912, 0.0117, 0.9378], ["Ge", 0.8134, 0.9027, 0.7095], ["O", 0.5769, 0.5749, 0.2391], ["O", 0.1562, 0.2071, 0.0674], ["O", 0.0015, 0.2047, 0.4981], ["O", 0.5346, 0.1183, 0.8481], ["O", 0.7021, 0.9853, 0.7618], ["O", 0.2548, 0.305, 0.2113], ["O", 0.8314, 0.6812, 0.4447], ["O", 0.5463, 0.1198, 0.5995], ["Si", 0.5316, 0.4857, 0.9762], ["Ge", 0.6359, 0.0202, 0.8893], ["Si", 0.1618, 0.9143, 0.3772], ["O", 0.9685, 0.4681, 0.7053], ["Si", 0.6758, 0.3324, 0.8395], ["O", 0.4655, 0.5784, 0.9018], ["Ge", 0.5392, 0.1774, 0.4647], ["Ge", 0.6615, 0.6067, 0.126], ["Ge", 0.6317, 0.7916, 0.968], ["O", 0.5185, 0.6061, 0.6783], ["O", 0.8478, 0.2475, 0.3258], ["O", 0.1964, 0.896, 0.8735], ["O", 0.7391, 0.2505, 0.925], ["Ge", 0.9376, 0.7184, 0.8433], ["O", 0.4535, 0.4616, 0.0857], ["O", 0.9945, 0.8026, 0.5046], ["O", 0.4175, 0.7169, 0.5136], ["Ge", 0.9738, 0.6766, 0.4453], ["O", 0.2485, 0.0087, 0.3289], ["O", 0.8811, 0.1695, 0.0945], ["O", 0.3923, 0.2468, 0.7396], ["Si", 0.1643, 0.6654, 0.7171], ["O", 0.579, 0.726, 0.0842], ["Ge", 0.8358, 0.5217, 0.7408], ["O", 0.6276, 0.7239, 0.8415], ["O", 0.1165, 0.3584, 0.5877], ["Ge", 0.2939, 0.2278, 0.0961], ["O", 0.3265, 0.9488, 0.5427], ["O", 0.8409, 0.6215, 0.8388], ["O", 0.3405, 0.6295, 0.2161], ["Si", 0.5259, 0.4158, 0.409], ["Ge", 0.7455, 0.1721, 0.0485], ["Ge", 0.4479, 0.5272, 0.2124], ["Ge", 0.531, 0.1915, 0.722], ["O", 0.1022, 0.9785, 0.4812], ["O", 0.1999, 0.9774, 0.0698], ["O", 0.7189, 0.0454, 0.9962], ["Si", 0.5228, 0.6364, 0.5476], ["O", 0.9707, 0.3219, 0.9708], ["Ge", 0.948, 0.1564, 0.3768], ["Ge", 0.3124, 0.2183, 0.8572], ["O", 0.1222, 0.3416, 0.382], ["O", 0.8881, 0.8536, 0.8193], ["O", 0.7676, 0.8117, 0.9993], ["O", 0.7718, 0.5802, 0.6273], ["O", 0.7798, 0.3668, 0.1596], ["O", 0.6282, 0.7057, 0.5179], ["O", 0.5613, 0.3805, 0.901], ["O", 0.2965, 0.0786, 0.894], ["Ge", 0.1135, 0.2896, 0.2511], ["Ge", 0.9075, 0.3115, 0.1102], ["O", 0.4266, 0.4396, 0.3234], ["O", 0.1716, 0.5438, 0.666], ["O", 0.6496, 0.5222, 0.0143], ["O", 0.3628, 0.2731, 0.9776], ["O", 0.8986, 0.9855, 0.6295], ["Si", 0.0501, 0.7772, 0.224], ["O", 0.1512, 0.7409, 0.1384], ["Ge", 0.2941, 0.7425, 0.1393], ["Si", 0.7526, 0.6933, 0.5565], ["O", 0.5309, 0.5234, 0.4829], ["O", 0.7986, 0.6302, 0.145], ["O", 0.9334, 0.808, 0.1691], ["O", 0.4907, 0.3144, 0.4891], ["O", 0.2184, 0.6656, 0.8361], ["O", 0.3633, 0.1039, 0.1465], ["O", 0.3444, 0.8577, 0.2005], ["Si", 0.1154, 0.2677, 0.4938], ["O", 0.6388, 0.2761, 0.7281], ["O", 0.0838, 0.8895, 0.281], ["Ge", 0.3038, 0.8071, 0.5339], ["O", 0.9759, 0.7018, 0.9792], ["Ge", 0.5055, 0.6734, 0.802], ["O", 0.0123, 0.3663, 0.1815], ["O", 0.9014, 0.0246, 0.4018], ["O", 0.6549, 0.1659, 0.3789], ["O", 0.2194, 0.7596, 0.6406], ["O", 0.4037, 0.7829, 0.7895], ["Ge", 0.2857, 0.7773, 0.8776], ["Ge", 0.0824, 0.2278, 0.9444], ["Si", 0.0704, 0.4829, 0.6164], ["Ge", 0.9639, 0.945, 0.5066], ["O", 0.2324, 0.8033, 0.4128], ["Ge", 0.8659, 0.7359, 0.0751], ["O", 0.177, 0.2788, 0.8446], ["O", 0.2216, 0.1754, 0.5054], ["O", 0.3426, 0.7513, 0.0041], ["O", 0.657, 0.2, 0.1642], ["O", 0.0637, 0.1572, 0.2804], ["O", 0.7754, 0.8002, 0.6254], ["Ge", 0.291, 0.9903, 0.1735], ["O", 0.434, 0.1068, 0.4061], ["O", 0.0338, 0.6994, 0.7344], ["Ge", 0.3092, 0.0672, 0.457], ["O", 0.5584, 0.9166, 0.9464], ["O", 0.0291, 0.5598, 0.5123]]}, "run_times": ["r²SCAN and HSE06 on the channel's crystal in our DFT code (8 atoms): 8 s on 16 vCPUs (Intel Xeon).", "melt, quench and vibrations of the glass with PET-MAD, 6 runs (111 atoms): 1,515 to 1,641 s each on 4 vCPUs (AMD EPYC).", "r²SCAN relaxation of the glass in our DFT code, 6 runs (111 atoms): 100 to 684 s each on 16 vCPUs (AMD EPYC).", "levels of the glass in our DFT code, once with HSE06 and twice with dielectric-dependent PBE0, 6 runs (111 atoms): 326 to 715 s each on 16 vCPUs (AMD EPYC, Intel Xeon).", "melt and quench of the insulator on the channel with PET-MAD, 10 runs (288 atoms): 1,111 to 2,542 s each on 16 vCPUs (AMD EPYC).", "r²SCAN relaxation of the stack in our DFT code, 10 runs (384 atoms): 179 to 761 s each on 16 vCPUs (AMD EPYC, Intel Xeon)."]}